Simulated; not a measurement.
{"formula": "Ti4Ni3Pd", "space_group": "R-3m", "property": "magnetic ground state among collinear orders", "method": {"name": "r²SCAN", "program": "dft", "known_error": "On metals with no moment on V to Ni or in an f shell in our tests, it told rightly whether a magnet has a net moment or is an antiferromagnet in 4 of 7, gave moments to 7 of 18 that have no magnetic order, and made weak magnets' moments several times too large. Its competing phases and elements may have used any of our builds. Put on one zero, their energies agreed within 0.13 meV per atom in nine of ten, but about one magnetic run in fifty ended in another state."}, "notes": ["The moments are spins alone, and a site's is that within a sphere whose radius is about 0.4 of its atom's shortest bond.", "A label such as Ti1 counts that element's sites, in the structure's order.", "The polarisation is averaged over about 0.1 eV.", "Moments that are too large can reverse the polarisation's sign, as they do in iron.", "In our tests r²SCAN made most magnetic metals' net moments too large, a few by over half. A weak moment can be several times too large, and even a large one may not be real."], "caution": "Some of these results are doubtful; see the notes after them.", "values": {"magnetic_order": "ferromagnetic", "kind_of_order_is_decided_in_this_method": false, "net_moment_μB_per_formula_unit": 2.42, "magnetisation_T": 0.25, "site_moments_μB": {"Ti1": 0.09, "Ti2": 0.65, "Ni1": -0.03, "Ni2": 0.23, "Pd": 0.04}, "spin_polarisation_at_fermi_level_percent": 29, "list_of_orders": [{"order": "spins opposed in none of the Ti2–Ti2 pairs at 2.87 Å, all of the Ni2–Ni2 pairs at 3.91 Å and all of the Ti2–Ti2 pairs at 5.55 Å", "energy_meV_per_magnetic_atom": -0.6}, {"order": "parallel spins", "energy_meV_per_magnetic_atom": 0}, {"order": "spins opposed in 1/6 of the Ti2–Ti2 pairs at 2.87 Å, all of the Ni2–Ni2 pairs at 3.91 Å and all of the Ti2–Ti2 pairs at 5.55 Å (0.2 μB on only half of the Ni)", "energy_meV_per_magnetic_atom": 10.8}]}, "structure": {"cell": {"a": 4.301, "c": 20.963}, "sites": [["Ti", "6c", 0, 0, 0.1173], ["Ti", "6c", 0, 0, 0.3675], ["Ni", "3a", 0, 0, 0], ["Ni", "6c", 0, 0, 0.2389], ["Pd", "3b", 0, 0, 0.5]], "relaxed_in": "r²SCAN", "starting_structure": "a calculated one from the Alexandria database"}, "ground_state": {"method": "r²SCAN", "program": "dft", "energy_above_hull_meV_per_atom": 82}, "notes_on_the_results": {"notes": ["By their coarse meshes of k-points, the list's energies can be several meV off.", "The magnetic order is undecided, since the lowest states are too close to rank with confidence. One of them has opposed spins and no net moment, and the values are for another.", "This is the lowest state found from ten collinear starts. The list's distances and energies, per magnetic atom, are from rougher runs with fewer k-points, on the structure relaxed from parallel spins. With the full k-points, and relaxed only where that promised a gain, the best other state lies 0.4 meV per magnetic atom higher. The list leaves out further states, from +23 up. The atoms that count as magnetic here are half of the Ti."]}}